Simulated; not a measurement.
{"formula": "Ca2SnIrO6", "space_group": "P2_1/c", "property": "band gap", "method": {"name": "HSE06, without phonons or spin–orbit coupling", "program": "The DFT code (and the DFT code for the ground state's spin–orbit coupling)", "known_error": "In our one test on a magnet of a 4d or 5d metal HSE06's gap was about 2 eV wider than the measured one, and in 44 magnetic insulators of 3d metals it missed by 0.7 eV on average."}, "notes": ["Whether the gap is direct is judged in the zone of the magnetic cell, which is twice as large as the crystal's primitive cell and folds its bands.", "Spin–orbit coupling, which is left out, may change this gap.", "An atomic sphere holds only a third to three quarters of a 4d or 5d ion's spin.", "The remaining notes are on the crystal's structure and ground state.", "The magnetic orders were compared without spin–orbit coupling, which is strong on Ir, and can change which is lowest.", "r²SCAN can choose the wrong magnetic order, or give one to a crystal that really has none."], "caution": "Some of these results are doubtful; see the notes after them.", "structure": {"cell": {"a": 5.426, "b": 5.683, "c": 9.392, "beta": 124.32}, "sites": [["Ca", "4e", 0.2683, 0.058, 0.7505], ["Sn", "2a", 0, 0, 0], ["Ir", "2d", 0.5, 0, 0.5], ["O", "4e", 0.151, 0.0404, 0.2556], ["O", "4e", 0.2527, 0.6973, 0.0524], ["O", "4e", 0.3595, 0.1982, 0.0538]], "relaxed_in": "r²SCAN", "starting_structure": "a calculated one from the Alexandria database"}, "values": {"band_gap_eV": 1.68, "gap_type": "indirect", "least_direct_gap_eV": 1.72, "band_gap_with_spin_orbit_eV": null, "sizes_of_the_largest_moments_within_atomic_spheres_μB": {"Ir": 0.51}}, "ground_state": {"method": "r²SCAN", "program": "The DFT code, and the DFT code for spin–orbit coupling, in r²SCAN's locally collinear form", "energy_above_hull_meV_per_atom": 57, "band_gap_eV": 0.38, "band_gap_with_spin_orbit_eV": 0.42, "magnetic_order": "antiferromagnetic"}, "notes_on_the_results": {"notes": ["HSE06 can hold up moments and open a false gap in a compound of a 4d or 5d metal that is really a metal, as many ruthenates and molybdates are.", "HSE06 with spin–orbit coupling isn't set up here for magnets. The change that the coupling makes in r²SCAN would leave a gap of 1.70 eV, but what it does to this partly filled shell there needn't hold in HSE06.", "The remaining notes are on the crystal's structure and ground state.", "Spin–orbit coupling takes the ground state's largest spin moment from 0.45 to 0.13 μB.", "The two runs' gaps are 0.42 eV with the coupling and 0.40 eV without it. The gap with the coupling is given as it stands, so its difference from the ground state's own gap includes the change of PAW data. With the coupling, single spins ended up to 88° from their starting order and axis, so its changes include that.", "With spin–orbit coupling, Ir's spin density can point many ways within each atom, and r²SCAN has no unique form for that. The run with it takes the locally collinear form, which follows the spin's direction at each point. The gap and Ir's spin can depend strongly on that choice, and on the code. The projected form, which is the DFT code's default and takes only the spin along one axis, tends to give narrower gaps, and the multicollinear form wider ones. None is known to be the most accurate."]}, "run_times": {"this_property": ["HSE06 single point with band energies (40 atoms, 18 k-points, bands at 8 k-points, spin-polarised): 81 s on 32 vCPUs (AMD EPYC)."]}}